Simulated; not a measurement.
{"formula": "NaSb", "space_group": "P2_1/c", "property": "relaxed structure and ground state", "method": {"name": "revPBE", "program": "dft", "in_general": "The crystal is relaxed with density functional theory in a plane-wave PAW code, using revPBE, a GGA functional, with spin. DFT starts from a learned potential's guess (PET-MAD or PET-OMat) where that lies near the starting structure, and from the starting structure too where the guess goes far. A few collinear magnetic orders are tried wherever a moment survives, and the relaxation keeps the starting symmetry unless such an order lowers it. All this is at 0 K, for perfectly ordered crystals, without zero-point energy, spin–orbit coupling, a Hubbard U or long-range dispersion forces."}, "structure": {"cell": {"a": 6.91, "b": 6.508, "c": 12.759, "beta": 117.32}, "sites": [["Na", "4e", 0.2292, 0.0986, 0.3264], ["Na", "4e", 0.2339, 0.665, 0.5419], ["Sb", "4e", 0.2942, 0.1631, 0.6064], ["Sb", "4e", 0.3091, 0.5949, 0.2961]], "relaxed_in": "revPBE", "starting_structure": "a measured one from the Crystallography Open Database", "before_relaxation": {"space_group": "P2_1/c", "cell": {"a": 6.8, "b": 6.34, "c": 12.48, "beta": 117.6}, "sites": [["Na", "4e", 0.2108, 0.1108, 0.3251], ["Na", "4e", 0.2179, 0.6725, 0.5409], ["Sb", "4e", 0.2932, 0.1599, 0.6051], ["Sb", "4e", 0.3076, 0.6006, 0.2954]]}}, "values": {"volume_Å3_per_atom": 31.86, "density_g_per_cm3": 3.77, "formation_energy_eV_per_atom": -0.342, "band_gap_eV": 0.42, "least_direct_gap_eV": 0.58, "magnetic_order": "none"}, "measured": ["Measured at an unlisted temperature: a = 6.800 Å, b = 6.340 Å, c = 12.480 Å and β = 117.60° (Wyckoff, Crystal Structures, volume 1, 1963; COD 9008950). The relaxed volume is 6.9% larger. In the measured cell, the relaxed fractional coordinates put every atom within 0.15 Å of its measured place."], "notes_on_the_results": {"notes": ["Relaxed NaSb: space group P2_1/c, 16 atoms in the primitive cell, 31.86 Å³ per atom, 3.77 g/cm³", "Neighbours: Na1 has 6 Sb at 3.31 to 3.45 Å and 3 Na (1 at 3.64, 1 at 3.93 and 1 at 4.03 Å). Na2 has 6 Sb at 3.32 to 3.44 Å and 4 Na at 3.61 to 4.03 Å. Sb1 has 2 Sb at 2.90 and 2.91 Å (107° apart) and 6 Na at 3.32 to 3.45 Å. Sb2 has 2 Sb at 2.90 and 2.91 Å (110° apart) and 6 Na at 3.31 to 3.44 Å.", "DFT ends in this structure both from the starting structure and from a learned potential's guess.", "Formation energy: −0.342 eV per atom, from bcc Na (space group Im-3m) and rhombohedral Sb (space group R-3m).", "Magnetism: no moments survive from a start with parallel spins.", "Band gap (revPBE): 0.42 eV, indirect, from a point near k = (0.46, 0.37, −0.01) to a point near k = (0.29, 0, −0.04). The least direct gap is 0.58 eV, at a point near k = (0.26, 0, 0.03). Here k is in the reciprocal axes of the conventional cell."]}, "run_times": {"this_calculation": ["revPBE single point, 3 runs (16 atoms): from 32 s (90 k-points) to 38 s (24 k-points, spin-polarised) on 4 vCPUs (AMD EPYC), summing to 1.8 min.", "revPBE relaxation (16 atoms, 48 k-points, 8 steps): 20 s on 16 vCPUs (AMD EPYC).", "revPBE relaxation (16 atoms, 18 k-points, 5 steps): 34 s on 4 vCPUs (AMD EPYC).", "revPBE single point with band energies, 3 runs (16 atoms, 48 k-points): from 10 s (bands at 33 k-points) to 33 s (bands at 97 k-points) on 16 vCPUs (Intel Xeon), summing to 70 s.", "revPBE single point with band energies (16 atoms, 48 k-points, bands at 11 k-points): 21 s on 4 vCPUs (AMD EPYC).", "Together these used 35 vCPU-minutes."]}}